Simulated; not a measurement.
{"formula": "La2N", "space_group": "R-3m", "property": "band gap", "method": {"name": "HSE06, without phonons or spin–orbit coupling", "program": "dft", "known_error": "In our tests HSE06 left no gap in two magnets that are measured to have one of about 1 eV or more."}, "notes": ["The calculation keeps the crystal's symmetry, so it could miss a gap that needs orbitals or charges to order, or atoms to pair.", "The remaining notes are on the crystal's structure and ground state.", "r²SCAN+rVV10 can give a metal moments that are too large, or that the real one lacks, and can choose the wrong order."], "caution": "The crystal's structure or ground state is in some doubt; see the notes after the results.", "structure": {"cell": {"a": 3.718, "c": 19.615}, "sites": [["La", "6c", 0, 0, 0.2614], ["N", "3a", 0, 0, 0]], "relaxed_in": "r²SCAN+rVV10", "starting_structure": "a calculated one from the Alexandria database"}, "values": {"band_gap_eV": 0.0}, "ground_state": {"method": "r²SCAN+rVV10", "program": "dft", "energy_above_hull_meV_per_atom": 27, "band_gap_eV": 0.0, "magnetic_order": "ferromagnetic"}, "notes_on_the_results": {"notes": ["Neither spin has a gap at the Fermi level in HSE06.", "The remaining notes are on the crystal's structure and ground state.", "A distortion to a lower symmetry shifts atoms by up to 0.03 Å, which is averaged out in the structure that is given."]}, "run_times": {"this_property": ["HSE06 single point with band energies (3 atoms, 196 k-points, bands at 9 k-points, spin-polarised): 34 s on 16 vCPUs (AMD EPYC)."]}}